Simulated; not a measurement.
{"formula": "CsCaH3", "space_group": "Pm-3m", "property": "large polarons", "method": {"name": "r²SCAN, by Fröhlich's model and Feynman's solution of it, from the band masses, the Born charges and the vibrations at Γ", "program": "dft", "known_error": "In our tests on six simple semiconductors and halides, the electrons' coupling lay within 20% of the value that follows from measurements in five (listed by Devreese, arXiv:cond-mat/0004497) and was half of it in CuCl (whose measured phonon we took from memory), and holes, edges of d or f bands and compounds of Pb, Bi or Po weren't tested."}, "notes": ["Masses are in electron masses, at the polar phonons' energy from each band edge, and α is the Fröhlich coupling. The model leaves out short-range forces, which can trap a carrier whatever its α.", "The remaining notes are on the crystal's structure and ground state.", "The gap in r²SCAN is typically 20 to 30% too narrow, by our tests."], "caution": "The crystal's structure or ground state is in some doubt; see the notes after the results.", "structure": {"cell": {"a": 4.603}, "sites": [["Cs", "1a", 0, 0, 0], ["Ca", "1b", 0.5, 0.5, 0.5], ["H", "3c", 0, 0.5, 0.5]], "relaxed_in": "r²SCAN", "starting_structure": "a calculated one from the Materials Project"}, "values": {"electron_frohlich_coupling": 1.55, "electron_polaron_binding_meV": 162, "electron_polaron_mass_m_e": 0.64, "hole_frohlich_coupling": 2.36, "hole_polaron_binding_meV": 250, "hole_polaron_mass_m_e": 1.8, "mean_longitudinal_polar_phonon_meV": 103}, "ground_state": {"method": "r²SCAN", "program": "dft", "energy_above_hull_meV_per_atom": 6, "magnetic_order": "none"}, "notes_on_the_results": {"notes": ["ε∞ is 3.22 and ε₀ is 8.28, and 1/ε∞ − 1/ε₀, as a mean over directions, is 0.189. The longitudinal polar modes that screen most lie between 90 and 139 meV.", "Electrons, at M: the conductivity mass is 0.48, and α uses ⟨√m⟩² = 0.48. Summed over the polar modes, α is 1.55, and with a mean phonon of 103 meV the length √(ħ/2mω) is 8.8 Å. The polaron is bound by 162 meV, and its mass is 0.64.", "Holes, at M: the conductivity mass is 1.1, and α uses ⟨√m⟩² = 1.1, over 2 bands. Summed over the polar modes, α is 2.36, and with a mean phonon of 103 meV the length √(ħ/2mω) is 5.7 Å. That is only a few atomic spacings, so the model's values are rough, and the carrier may well trap itself and hop. The polaron is bound by 250 meV, and its mass is 1.8. The bands' mixing, which is left out, would make the polaron heavier. By direction and band, the masses run from about 0.57 to 2.4 or more, so one mass stands for them only roughly.", "The remaining notes are on the crystal's structure and ground state.", "Learned potentials relaxed some other structures of this formula and put them higher, and DFT didn't calculate them, so one may still be lower."]}, "run_times": {"this_property": ["r²SCAN DFPT Γ-point phonons, permittivity and Born charges with their ground state (5 atoms, 5×5×5 k-mesh, further k-points of its own for the field's response): 9 s on 4 vCPUs (AMD EPYC).", "r²SCAN single point with band energies (5 atoms, 5×5×5 k-mesh, bands at 49 k-points): 5 s on 4 vCPUs (Intel Xeon).", "Together these used 56 vCPU-seconds."]}}